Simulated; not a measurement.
{"formula": "Ga2TeS2", "space_group": "I4_1md", "property": "band gap's change with temperature", "method": {"name": "the non-adiabatic theory of Allen, Heine and Cardona, with r²SCAN's electrons and harmonic phonons from displaced atoms in a supercell, and a learned potential's thermal expansion", "program": "VASP 6.6.1, with our DFT code for the Born charges, the electronic permittivity and the expansion's effect on the gap; UPET 0.3.1 for the learned potentials; phonopy 4.13.0 to test the phonons; and our own scripts for the force constants, the longest polar waves, Fröhlich's estimate and the expansion", "known_error": "In our tests on tetrahedral group IV, III–V and II–VI semiconductors, 12 slopes near 300 K were typically 12% off measurement, mostly too gentle, and 15 zero-point shifts 40% off (most against the values in Miglio et al., arXiv:2011.12765), mostly too large in size, but other crystals may err far more: in LiH the method missed nearly all of the gap's measured fall from 0 to 300 K."}, "notes": ["Each shift, and each change of the cell, is from the static crystal, whose atoms are at rest. A band edge's shift is positive upward in energy. The edges' wave vectors are the ground state's, and a real or warm crystal may order its valleys otherwise. Excitons, spin–orbit coupling and the phonons' anharmonicity are left out.", "The thermal expansion is by the quasi-harmonic approximation to first order, in the learned potential PET-OMAD, on a structure that the potential relaxed and DFT didn't. Its strains are put on the cell that is given, and DFT gives their effect on the gap.", "Such potentials' expansions are typically 10 to 20% off measurement, and sometimes far more, and they often err on which axis expands more.", "The phonons were calculated in one supercell, of 40 atoms and with one wave vector for its electrons, and interpolated to a mesh of 12×12×12, with a correction for longer polar waves.", "A broadening of the levels by 20 meV leaves the polar phonons' part of the slope unsure by about 20%, and usually too steep.", "The interpolation has the atoms' dipoles but not their quadrupoles, which overstates the piezoelectric coupling to sound, and can steepen the gap's fall by a few hundredths of a meV/K.", "With Te, spin–orbit coupling can change an edge and its shift.", "The vibrations are calculated without rVV10, in the cell that was relaxed with it.", "Fröhlich's binding, αħω, is what the field of the polar phonons alone would give a carrier at its band edge, and is only for comparison. Its mass is the square of the mean of √m over directions and over the edge's bands, a polar phonon's energy from the edge.", "A band edge's k is in the reciprocal vectors of the cell that is given.", "The gap at 300 K is the ground state's gap without spin–orbit coupling plus the shift, so it has that gap's error.", "The remaining notes are on the crystal's structure and ground state.", "The gap in r²SCAN+rVV10 is typically 20 to 30% too narrow, by our tests.", "With spin–orbit coupling a gap in r²SCAN+rVV10 is usually too narrow, so it needn't be nearer the real one than the gap without."], "caution": "Some of these results are doubtful; see the notes after them.", "values": {"slope_at_300_K_meV_per_K": -0.82, "zero_point_shift_meV": -131, "shift_at_300_K_meV": -306, "change_from_0_to_300_K_meV": -175, "band_gap_at_300_K_in_r²SCAN+rVV10_eV": 2.14, "by_vibrations_at_a_fixed_lattice": {"slope_at_300_K_meV_per_K": -0.83, "zero_point_shift_meV": -135, "shift_at_300_K_meV": -316}, "by_thermal_expansion": {"slope_at_300_K_meV_per_K": 0.01, "zero_point_shift_meV": 4, "shift_at_300_K_meV": 10}, "valence_edge_at_a_fixed_lattice": {"at": "a point near k = (0.33, 0.33, 0)", "slope_at_300_K_meV_per_K": 0.43, "zero_point_shift_meV": 69, "shift_at_300_K_meV": 168}, "conduction_edge_at_a_fixed_lattice": {"at": "the zone-boundary point k = (0.5, 0, 0.5)", "slope_at_300_K_meV_per_K": -0.4, "zero_point_shift_meV": -66, "shift_at_300_K_meV": -148}, "frohlich_coupling": {"hole": 1.6, "electron": 0.67}, "frohlich_binding_meV": {"hole": 50, "electron": 22}, "frohlich_mass_m_e": {"hole": 2.2, "electron": 0.41}, "mean_electronic_permittivity": 6.0, "mean_static_permittivity": 8.5, "mean_polar_phonon_meV": 32, "mean_phonon_meV": 25, "rms_displacement_along_one_axis_pm": {"S": {"0 K": 5.2, "300 K": 11.1}, "Ga": {"0 K": 4.6, "300 K": 11.5}, "Te": {"0 K": 4.6, "300 K": 13.7}}, "volume_change_in_a_learned_potential_percent": {"0 K": 0.51, "300 K": 1.34}, "axes_change_at_300_K_in_a_learned_potential_percent": {"a": 0.78, "c": -0.23}}, "structure": {"cell": {"a": 7.079, "c": 10.117}, "sites": [["Ga", "8b", 0, 0.2222, 0], ["Te", "4a", 0, 0, 0.5883], ["S", "8b", 0, 0.2579, 0.2248]], "relaxed_in": "r²SCAN+rVV10", "starting_structure": "a calculated one from the Materials Project"}, "ground_state": {"method": "r²SCAN+rVV10", "program": "our DFT code", "energy_above_hull_meV_per_atom": 0, "band_gap_eV": 2.44, "band_gap_with_spin_orbit_eV": 2.32, "magnetic_order": "none"}, "notes_on_the_results": {"notes": ["A second learned potential, PET-MAD, gives its own expansion, likewise of a structure that it relaxed, which moves the gap by +2 meV at 0 K and +4 meV at 300 K, with a slope of +0.007 meV/K.", "Halving that mesh moves the shifts at 0 and 300 K by 11 and 3 meV, and the slope by 0.03 meV/K.", "Another valley lies close to the valence edge, and may shift differently.", "In VASP's runs for the vibrations, the gap between the wave vectors of the ground state's edges is 2.46 eV before any shift."]}, "run_times": {"this_property": ["Our DFT code, r²SCAN single point (10 atoms, 75 k-points): 11 s on 4 vCPUs (Intel Xeon).", "Our DFT code, r²SCAN DFPT permittivity and Born charges with their ground state (10 atoms, 75 k-points, further k-points of its own for the field's response): 14 s on 16 vCPUs (AMD EPYC).", "The learned potential PET-OMAD, relaxation, and quasi-harmonic phonons in supercells (10-atom unit cell): 96 s on 4 vCPUs (AMD EPYC).", "Our DFT code, r²SCAN+rVV10 single point, 7 runs (10 atoms, 144 k-points): 18 to 19 s each on 4 vCPUs (Intel Xeon), summing to 2.1 min.", "Our DFT code, r²SCAN+rVV10 single point with band energies, 7 runs (10 atoms, 75 k-points): from 21 s (bands at 33 k-points) to 24 s (bands at 34 k-points) on 4 vCPUs (Intel Xeon), summing to 2.6 min.", "The learned potential PET-MAD, relaxation, and quasi-harmonic phonons in supercells (10-atom unit cell): 1.7 min on 4 vCPUs (AMD EPYC).", "Our DFT code, r²SCAN+rVV10 single point with band energies, 2 runs (10 atoms, 75 k-points, bands at 3 k-points): 16 to 17 s each on 4 vCPUs (AMD EPYC)."]}}